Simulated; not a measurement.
{"formula": "C17H18O3", "space_group": "Cc", "property": "Bader charges", "method": {"name": "r²SCAN+rVV10, with Bader's analysis of the density", "program": "our DFT code", "known_error": "In our tests on over 100 crystals, our DFT code's and VASP's mean charges of an element differed by 0.01 e in the median, and by about 0.3 e at most, in perchlorates, where our DFT code's match a calculation with all the electrons."}, "notes": ["Sites are numbered by element in the order of the structure's list, and are given only where an element's atoms differ by 0.05 e or more.", "A Bader charge is not an oxidation state: in a salt it's usually smaller, and in an alloy it also counts how the atoms share the space.", "Our own script averages the atoms' charges, and gives any maximum of the density on a bond between two like atoms of a non-metal or metalloid to those atoms.", "The remaining notes are on the crystal's structure and ground state.", "In a crystal of molecules, the gap in r²SCAN+rVV10 was typically 35 to 45% narrower than by G₀W₀ in our tests."], "values": {"mean_charges_e": {"C": 0.12, "H": 0.08, "O": -1.14}, "charges_of_unlike_sites_e": {"C1": -0.05, "C2": -0.05, "C3": 0.48, "C4": 0.48, "C5": 0.5, "C6": 0.5, "C7": 0.58, "C8": -0.04, "C9": -0.04, "C10": -0.05, "C11": -0.04, "C12": -0.04, "C13": -0.03, "C14": -0.05, "C15": -0.03, "C16": -0.04, "C17": -0.06, "H1": 0.03, "H2": 0.07, "H3": 0.04, "H4": 0.03, "H5": 0.06, "H6": 0.07, "H7": 0.63, "H8": 0.06, "H9": 0.0, "H10": 0.06, "H11": 0.02, "H12": 0.03, "H13": 0.06, "H14": 0.06, "H15": 0.05, "H16": 0.04, "H17": 0.05, "H18": 0.04, "O1": -1.12, "O2": -1.17, "O3": -1.11}, "mean_basin_volumes_Å3": {"C": 9.8, "H": 6.4, "O": 14.2}}, "structure": {"cell": {"a": 12.34, "b": 10.274, "c": 10.341, "beta": 93.17}, "sites": [["C", "4a", 0, 0.0202, 0], ["C", "4a", 0.011, 0.0988, 0.8919], ["C", "4a", 0.0629, 0.3117, 0.2225], ["C", "4a", 0.1035, 0.4697, 0.7721], ["C", "4a", 0.1557, 0.3083, 0.1329], ["C", "4a", 0.2009, 0.4774, 0.6895], ["C", "4a", 0.2349, 0.3482, 0.6302], ["C", "4a", 0.2629, 0.1164, 0.7015], ["C", "4a", 0.2704, 0.2482, 0.7331], ["C", "4a", 0.3026, 0.0222, 0.788], ["C", "4a", 0.318, 0.2834, 0.8535], ["C", "4a", 0.3322, 0.3705, 0.546], ["C", "4a", 0.3502, 0.0577, 0.9079], ["C", "4a", 0.3439, 0.2924, 0.4376], ["C", "4a", 0.3573, 0.1888, 0.9401], ["C", "4a", 0.412, 0.4635, 0.5769], ["C", "4a", 0.4328, 0.3069, 0.3617], ["H", "4a", -0.013, 0.3381, 0.1685], ["H", "4a", 0.0588, 0.0558, 0.524], ["H", "4a", 0.0522, 0.2173, 0.2687], ["H", "4a", 0.0319, 0.4381, 0.7125], ["H", "4a", 0.0799, 0.0872, 0.8321], ["H", "4a", 0.1173, 0.405, 0.8547], ["H", "4a", 0.1279, 0.3485, 0.4814], ["H", "4a", 0.1361, 0.2461, 0.0494], ["H", "4a", 0.2295, 0.2713, 0.1847], ["H", "4a", 0.2269, 0.0879, 0.608], ["H", "4a", 0.2681, 0.4819, 0.2505], ["H", "4a", 0.2971, 0.0795, 0.26], ["H", "4a", 0.2818, 0.2206, 0.4131], ["H", "4a", 0.3256, 0.3846, 0.8818], ["H", "4a", 0.3837, -0.0156, 0.9742], ["H", "4a", 0.3961, 0.2187, 0.0321], ["H", "4a", 0.406, 0.4746, 0.1609], ["H", "4a", 0.4409, 0.2449, 0.2777], ["O", "4a", 0.0843, 0.4041, 0.3238], ["O", "4a", 0.1459, 0.7068, 0.0568], ["O", "4a", 0.177, 0.435, 0.0846]], "relaxed_in": "r²SCAN+rVV10", "starting_structure": "a measured one from the Crystallography Open Database"}, "ground_state": {"method": "r²SCAN+rVV10", "program": "our DFT code", "energy_above_hull_meV_per_atom": 192, "magnetic_order": "none"}, "notes_on_the_results": {"notes": ["The remaining notes are on the crystal's structure and ground state.", "Its volume ends 6% smaller than in the measured structure from which it began. The calculation leaves out thermal and zero-point expansion."]}, "run_times": {"this_property": ["Our DFT code, r²SCAN+rVV10 single point with Bader charges (76 atoms, 60 k-points): 69 s on 16 vCPUs (Intel Xeon)."]}}